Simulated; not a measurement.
{"material": "Al2Lu", "structure_type": "C15", "space_group": "Fd-3m (227)", "method": "Plane-wave PAW DFT, on a perfect, fully ordered crystal. r²SCAN, PBEsol and RPBE each relaxed it at 0 K within its space group, and searched its primitive cell for a lower electronic or magnetic state. Each keeps its own lattice. The main method is r²SCAN, whose lattice and moments any further method takes, with no such search. Spin–orbit coupling is left out unless it's named. Each film or square line is a flawless single crystal at 295 K, with the bulk's bands, and with walls that are assumed to scatter every electron diffusely. Grain boundaries, liners, surface states and confinement are left out, so the narrowest widths only show that model's limit. It's solved in the relaxation-time approximation, in which each state takes the transport time of the nearest patch of the Fermi surface in the bulk's full Boltzmann solution for scattering by phonons. A mean is over 192 evenly spread orientations, as for long grains in series.", "lab_check": "This model passed its lab check on elemental metals' films. With diffuse faces the main method differed from 16 measured rises in resistivity of thin single-crystal films, of 6 elemental metals and nearly all from one laboratory, by 39% on average (12 too low), where our limit for passing is 50%, and gave about half of the one magnet's. It differed from 12 less certain values by a factor of 1.5 on average. An earlier study of this model missed a stricter limit on more films. Lines are unchecked. No compound has a firm check.", "conventional_cell_by_method": {"r²SCAN": {"a_A": 7.7037}, "PBEsol": {"a_A": 7.6715}, "RPBE": {"a_A": 7.8137}}, "primitive_cell_in_r²SCAN": {"vectors_A": [[0.0, 3.8518, 3.8518], [3.8518, 0.0, 3.8518], [3.8518, 3.8518, 0.0]], "fractional_sites": [["Lu", 0.0, 0.0, 0.0], ["Lu", 0.25, 0.25, 0.25], ["Al", 0.625, 0.625, 0.625], ["Al", 0.625, 0.125, 0.625], ["Al", 0.625, 0.625, 0.125], ["Al", 0.125, 0.625, 0.625]]}, "largest_difference_from_a_fuller_solution_on_the_Cartesian_axes_at_5_to_20_nm_percent": {"r²SCAN": 0.5, "PBEsol": 0.5, "RPBE": 0.6, "r²SCAN with spin–orbit coupling": 0.5}, "widths_nm": [2, 3, 4, 5, 7, 10, 15, 20, 30, 50], "mean_resistivity_uohm_cm": {"r²SCAN": {"bulk": 20.5, "film": [53.8, 43.7, 38.4, 35.0, 31.0, 27.8, 25.3, 24.0, 22.8, 21.8], "line": [92.1, 68.7, 56.8, 49.6, 41.2, 34.9, 29.9, 27.4, 25.0, 23.1]}, "PBEsol": {"bulk": 24.3, "film": [58.3, 47.9, 42.4, 38.9, 34.7, 31.5, 29.0, 27.7, 26.5, 25.6], "line": [96.0, 72.6, 60.6, 53.4, 45.0, 38.6, 33.6, 31.1, 28.7, 26.9]}, "RPBE": {"bulk": 23.0, "film": [56.4, 46.2, 40.8, 37.4, 33.3, 30.2, 27.7, 26.5, 25.2, 24.3], "line": [94.0, 70.8, 58.9, 51.7, 43.4, 37.1, 32.2, 29.8, 27.4, 25.6]}, "r²SCAN with spin–orbit coupling": {"bulk": 20.9, "film": [54.7, 44.5, 39.0, 35.6, 31.5, 28.3, 25.7, 24.5, 23.2, 22.2], "line": [93.5, 69.8, 57.7, 50.4, 41.9, 35.5, 30.4, 27.9, 25.5, 23.6]}}, "least_and_most_of_the_orientations_tried_in_r²SCAN_uohm_cm": {"film": {"5 nm": [33.0, 36.5], "10 nm": [27.0, 28.4], "20 nm": [23.7, 24.3]}, "line": {"5 nm": [47.1, 51.1], "10 nm": [33.9, 35.6], "20 nm": [27.0, 27.7]}}, "by_top_face_in_r²SCAN_uohm_cm": {"(001), with the current along [110]": {"film": {"5 nm": 33.0, "10 nm": 27.0, "20 nm": 23.7}, "line": {"5 nm": 49.0, "10 nm": 34.6, "20 nm": 27.4}}, "(001), with the current at right angles to [110]": {"film": {"5 nm": 33.0, "10 nm": 27.0, "20 nm": 23.7}, "line": {"5 nm": 49.0, "10 nm": 34.6, "20 nm": 27.3}}, "(110), with the current along [1-10]": {"film": {"5 nm": 36.5, "10 nm": 28.4, "20 nm": 24.3}, "line": {"5 nm": 49.0, "10 nm": 34.6, "20 nm": 27.4}}, "(110), with the current at right angles to [1-10]": {"film": {"5 nm": 34.4, "10 nm": 27.6, "20 nm": 23.9}, "line": {"5 nm": 47.1, "10 nm": 33.9, "20 nm": 27.1}}, "(111), with the current along [10-1]": {"film": {"5 nm": 35.4, "10 nm": 27.9, "20 nm": 24.1}, "line": {"5 nm": 49.3, "10 nm": 34.7, "20 nm": 27.4}}, "(111), with the current at right angles to [10-1]": {"film": {"5 nm": 35.4, "10 nm": 27.9, "20 nm": 24.1}, "line": {"5 nm": 50.2, "10 nm": 35.1, "20 nm": 27.5}}}, "mean_resistivity_of_a_10_nm_line": {"range_across_methods_as_percent_of_their_mean": 10.0, "over_copper's_in_the_same_functional": {"r²SCAN": 4.3, "PBEsol": 4.81, "RPBE": 4.28, "r²SCAN with spin–orbit coupling": 4.37}}, "mean_resistivity_of_a_5_nm_line": {"range_across_methods_as_percent_of_their_mean": 7.3, "over_copper's_in_the_same_functional": {"r²SCAN": 3.42, "PBEsol": 3.72, "RPBE": 3.35, "r²SCAN with spin–orbit coupling": 3.47}}, "run_times": ["r²SCAN relaxation of the crystal, with a search for lower electronic states, in the DFT code (6 atoms): 37 s on 16 vCPUs (AMD EPYC).", "PBEsol relaxation of the crystal, with a search for lower electronic states, in the DFT code (6 atoms): 24 s on 32 vCPUs (AMD EPYC).", "RPBE relaxation of the crystal, with a search for lower electronic states, in the DFT code (6 atoms): 30 s on 32 vCPUs (AMD EPYC).", "r²SCAN phonons and phonon-limited resistivity, in the DFT code (6 atoms): 347 s on 32 vCPUs (Intel Xeon).", "PBEsol phonons and phonon-limited resistivity, in the DFT code (6 atoms): 262 s on 32 vCPUs (AMD EPYC).", "RPBE phonons and phonon-limited resistivity, in the DFT code (6 atoms): 270 s on 32 vCPUs (AMD EPYC).", "r²SCAN with spin–orbit coupling phonons and phonon-limited resistivity, in the DFT code (6 atoms): 1,379 s on 32 vCPUs (AMD EPYC)."]}